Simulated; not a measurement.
{"formula": "BaAsS3", "space_group": "P2_1/c", "property": "Seebeck coefficient against doping and temperature", "of": {"carriers": "holes"}, "method": {"name": "Boltzmann equation at a constant relaxation time, on HSE06's bands with spin–orbit coupling, as our own script fitted them to its levels and r²SCAN's", "program": "The DFT code and BoltzTraP2 26.3.1", "known_error": "In our only tests with gaps over 1 eV in r²SCAN, on three oxides and TiCoSb, whose gaps reach 2.2 eV, it fell short of all 14 measured coefficients, typically by a third. Our checks add no k-points between the lines that a note describes, so a value can occasionally be off by several times what they show, above all where many bands cross near an edge, as in a supercell."}, "notes": ["Each mass is that of one parabolic band with as many holes and the same conductivity or Seebeck coefficient.", "The values without an axis are for grains of all orientations side by side. In so low a symmetry the axes are the conductivity's principal ones, which are found anew at each doping and temperature.", "While one sign of carrier conducts, the coefficient depends on how the relaxation time changes with energy, and not on its length. The second set of values has scattering in proportion to the density of states, which in doped crystals missed measurements by more, nearly always falling short, and sometimes had the wrong sign.", "The highest power factor is sought among the dopings of 10¹⁷ to 10²¹ per cm³ that give the coefficient the carriers' own sign, and leave the Fermi level within 0.5 eV of the gap.", "Doping only moves the Fermi level in the static crystal's bands, which is crude at 10²¹ per cm³. Phonon drag and polarons are left out, and whether the crystal can be so doped or so heated isn't calculated.", "The remaining notes are on the crystal's structure and ground state.", "The gap in r²SCAN+rVV10 is typically 20 to 30% too narrow, by our tests."], "values": {"net_doping_per_cm3": [1e+18, 1e+19, 1e+20, 1e+21], "seebeck_coefficient_microvolt_per_K": {"300 K": [697, 499, 304, 124], "600 K": [758, 560, 361, 162], "900 K": [779, 580, 382, 179]}, "seebeck_coefficient_with_scattering_by_density_of_states_microvolt_per_K": {"300 K": [626, 429, 238, 97], "600 K": [736, 538, 341, 160], "900 K": [777, 579, 381, 187]}, "seebeck_coefficient_by_axis_microvolt_per_K": {"best conducting": {"300 K": [691, 493, 298, 120], "600 K": [750, 552, 353, 154], "900 K": [772, 573, 374, 173]}, "second": {"300 K": [702, 504, 309, 125], "600 K": [762, 564, 365, 164], "900 K": [780, 582, 383, 178]}, "third": {"300 K": [708, 510, 315, 136], "600 K": [772, 574, 376, 177], "900 K": [794, 595, 397, 195]}}, "conductivity_over_relaxation_time_1e18_per_ohm_m_s": {"300 K": [0.012, 0.12, 1.1, 9.6], "600 K": [0.0085, 0.085, 0.84, 7.6], "900 K": [0.0068, 0.068, 0.67, 6.1]}, "conductivity_over_relaxation_time_by_axis_1e18_per_ohm_m_s": {"best conducting": {"300 K": [0.019, 0.18, 1.8, 15], "600 K": [0.013, 0.13, 1.3, 11], "900 K": [0.0098, 0.098, 0.97, 8.8]}, "second": {"300 K": [0.011, 0.11, 1.0, 8.9], "600 K": [0.008, 0.08, 0.79, 7.1], "900 K": [0.0065, 0.065, 0.64, 5.8]}, "third": {"300 K": [0.0058, 0.058, 0.57, 5.1], "600 K": [0.0047, 0.047, 0.47, 4.4], "900 K": [0.004, 0.04, 0.4, 3.8]}}, "fermi_level_below_the_valence_band_top_eV": {"300 K": [-0.14, -0.08, -0.02, 0.06], "600 K": [-0.35, -0.23, -0.11, 0.02], "900 K": [-0.57, -0.39, -0.21, -0.02]}, "conductivity_mass_in_electron_masses": {"300 K": [2.4, 2.4, 2.5, 2.9], "600 K": [3.3, 3.3, 3.4, 3.7], "900 K": [4.2, 4.2, 4.2, 4.6]}, "seebeck_mass_in_electron_masses": {"300 K": [4.9, 4.9, 4.9, 4.7], "600 K": [3.9, 3.9, 3.8, 3.4], "900 K": [3.0, 3.0, 3.0, 2.7]}, "highest_power_factor_over_relaxation_time_1e10_W_per_m_K2_s": {"300 K": 16, "600 K": 20, "900 K": 20}, "doping_at_that_power_factor_per_cm3": {"300 K": 6e+20, "600 K": 7e+20, "900 K": 8e+20}, "seebeck_coefficient_at_that_power_factor_microvolt_per_K": {"300 K": 167, "600 K": 192, "900 K": 197}, "gap_of_these_bands_eV": 3.26}, "structure": {"cell": {"a": 6.866, "b": 7.967, "c": 11.944, "beta": 123.69}, "sites": [["Ba", "4e", 0.2004, 0.1068, 0.247], ["As", "4e", 0.1303, 0.6149, 0.0685], ["S", "4e", 0.1118, 0.1971, 0.95], ["S", "4e", 0.2972, 0.6976, 0.9698], ["S", "4e", 0.3517, 0.5114, 0.2665]], "relaxed_in": "r²SCAN+rVV10", "starting_structure": "a calculated one from the Alexandria database"}, "ground_state": {"method": "r²SCAN+rVV10", "program": "dft", "energy_above_hull_meV_per_atom": 5, "magnetic_order": "none"}, "notes_on_the_results": {"notes": ["The bands are r²SCAN's, corrected by a fit to HSE06's own levels at 35 k-points. Near the edges the fit misses a point that is left out of it by about 6 meV, on average.", "The bands have a gap of 3.26 eV, against a gap of 2.57 eV in r²SCAN with spin–orbit coupling.", "Within 0.3 eV of their top, the valence bands have maxima at a point near k = (0.43, 0, −0.38) (2 valleys), at the zone-boundary point k = (0.5, 0, −0.5) (one valley, 0.02 eV lower) and at the zone-boundary point k = (0, 0.5, 0) (one valley, shared by 2 bands, 0.04 eV lower). Here k is in the reciprocal axes of the conventional cell. Valleys with a barrier of under 15 meV between them count as one. Where two bands cross, the interpolation can make the crossing look like a valley.", "The sums count the calculated bands' states within 1.2 eV of the band edges, with BoltzTraP2's limit on the Fermi function's argument (fd._FD_XMAX) set to 60. For the second set, our script finds the mean squared velocity at each energy in bins of 0.005 meV, on up to eight randomly shifted k-meshes.", "BoltzTraP2 interpolated the bands from 497 k-points that symmetry leaves distinct, and misses further points near the edges by about 1 meV. The crystal's lattice planes lie up to 9.9 Å apart, so each k-point near a band edge was put on a line of 12 across the zone, at right angles to those planes. As a check, the sums were repeated with lines of half as many, and with a Fourier series that is smoother from one line to the next, each time with other random shifts. That changes the given tables of Seebeck coefficients and conductivities by 2% or less, with a coefficient's size taken as at least 86 μV/K and at most 500."]}, "run_times": {"this_property": ["r²SCAN single point (20 atoms, 24 k-points): 16 s on 4 vCPUs (AMD EPYC).", "r²SCAN single point (20 atoms, 72 k-points): 11 s on 16 vCPUs (AMD EPYC).", "r²SCAN single point with band energies, 3 runs (20 atoms, 24 k-points): from 13 s (bands at 40 k-points) to 17 s (bands at 54 k-points) on 16 vCPUs (AMD EPYC), summing to 44 s.", "r²SCAN+SOC single point with band energies, 8 runs (20 atoms, 24 k-points): from 24 s (bands at 5 k-points) to 2.7 min (bands at 63 k-points) on 16 vCPUs (Intel Xeon), summing to 11 min.", "Gaussian-process model of a hybrid's correction to the bands, 3 runs: 2 to 3 s each on 4 vCPUs (AMD EPYC), summing to 7 s.", "HSE06+SOC single point with band energies, 3 runs (20 atoms, 8 k-points, light settings): from 2.5 min (bands at 9 k-points) to 3.5 min (bands at 12 k-points) on 32 vCPUs (Intel Xeon), summing to 9.0 min.", "r²SCAN+SOC single point with band energies, 4 runs (20 atoms, 24 k-points, bands at 74 k-points): 69 s to 3.4 min each on 16 vCPUs (Intel Xeon), summing to 10 min.", "BoltzTraP2, band interpolation and Boltzmann transport, 3 runs (20 atoms, 18 bands): from 9 s (497 irreducible k-points) to 10 s (326 irreducible k-points) on 4 vCPUs (AMD EPYC), summing to 29 s.", "BoltzTraP2, band interpolation and search for valleys (20 atoms, 18 bands, 207 irreducible k-points): 2 s on 4 vCPUs (AMD EPYC).", "Together these used 11 vCPU-hours."]}}